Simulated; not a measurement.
{"series": "Knocking the modifier's own atom off bare Al(111), along the normal (9 in the cell, or 10.9 per nm²)", "what_changes": "the modifier, and with it the site", "about": "These values are gathered from the members' own records, and the series may have further members that aren't given here. A pair of members is compared in the methods that have both. The methods disagree on it if two put it in opposite orders, each by more than any stated margin, and it's otherwise too close to tell if one is within that margin. Signs are counted likewise. A percentage is null where the mean size is within the margin. Agreement between methods doesn't show that they're right.", "quantities": [{"quantity": "the least kick that takes it off, in eV", "methods_and_checks": ["Molecular dynamics in r²SCAN in VASP, on few k-points, with each threshold found to within 3%. Where surfaces are compared, each has one site, chosen for its few bonds to the host, and beside a foreign atom if any is. It needn't be the easiest site. A group's atoms all get the same velocity, and the threshold for a recoil of just one of them could be quite different. A sample was searched again in other functionals. Three thresholds in r²SCAN were checked against electron-beam damage. A threshold's largest part is the energy to free an atom, which was checked by 24 elements' cohesive energies, without zero-point or spin–orbit terms. In r²SCAN those are a mean of 0.36 eV (6%) off, and the differences between elements 0.51 eV (25%), of which 94% have the right sign. The three thresholds meet the marks that were set beforehand, but those differences miss theirs, of 20%, so a comparison between elemental solids is rough."], "members": [{"member": "added Br: Br from atom 66, with 1 bond to Al", "note": "Br₃Al leaves. Its own record lists doubts.", "r²SCAN": 3.1}, {"member": "added Cl: Cl from atom 50, with 1 bond to Al", "r²SCAN": 6.55}, {"member": "added F: F from atom 68, with 1 bond to Al", "r²SCAN": 8.55}, {"member": "added O: O from atom 63, with 3 bonds to Al", "r²SCAN": 10.6}]}, {"quantity": "the frozen removal energy, in eV", "methods_and_checks": ["In VASP, on few k-points. The energy to take the kicked atoms far away with every atom frozen, theirs and the slab's, as single points on the r²SCAN structure. The slab and the free atoms are each neutral, and each the lowest that a few starting spins led to. The other methods start from r²SCAN's electronic states, and only rVV10 has long-range dispersion. Nothing relaxes, so it's more than a desorption energy. It can't be measured."], "members": [{"member": "added Br: Br from atom 66, with 1 bond to Al", "note": "Its own record lists doubts.", "r²SCAN": 4.34, "r²SCAN+rVV10": 4.44, "PBEsol": 4.39, "RPBE": 3.95}, {"member": "added Cl: Cl from atom 50, with 1 bond to Al", "r²SCAN": 4.99, "r²SCAN+rVV10": 5.06, "PBEsol": 5.09, "RPBE": 4.68}, {"member": "added F: F from atom 68, with 1 bond to Al", "r²SCAN": 7.04, "r²SCAN+rVV10": 7.06, "PBEsol": 7.24, "RPBE": 6.73}, {"member": "added O: O from atom 63, with 3 bonds to Al", "r²SCAN": 8.45, "r²SCAN+rVV10": 8.53, "PBEsol": 8.69, "RPBE": 7.72}], "agreement": {"margin": 0.1, "all methods": {"on_each_member's_sign": {"agree": 4, "disagree": 0}, "on_each_pair's_order": {"agree": 6, "disagree": 0}}, "r²SCAN+rVV10 against r²SCAN": {"on_each_member's_sign": {"agree": 4, "disagree": 0}, "on_each_pair's_order": {"agree": 6, "disagree": 0}, "mean_difference": 0.0675, "mean_absolute_difference_as_percent_of_the_mean_size": 1.1, "mean_absolute_difference_in_changes_between_members_as_percent_of_their_mean_size": 1.7}, "PBEsol against r²SCAN": {"on_each_member's_sign": {"agree": 4, "disagree": 0}, "on_each_pair's_order": {"agree": 6, "disagree": 0}, "mean_difference": 0.147, "mean_absolute_difference_as_percent_of_the_mean_size": 2.4, "mean_absolute_difference_in_changes_between_members_as_percent_of_their_mean_size": 4.7}, "RPBE against r²SCAN": {"on_each_member's_sign": {"agree": 4, "disagree": 0}, "on_each_pair's_order": {"agree": 6, "disagree": 0}, "mean_difference": -0.435, "mean_absolute_difference_as_percent_of_the_mean_size": 7.0, "mean_absolute_difference_in_changes_between_members_as_percent_of_their_mean_size": 9.3}}}]}